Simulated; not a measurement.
{"formula": "VRuIrAl", "space_group": "F-43m", "property": "optical response and colour of a metal", "method": {"name": "r²SCAN", "program": "dft", "known_error": "In our tests on 21 metals, its reflectance near 633 nm missed the measured one by 4 percentage points in the median, but by 19 to 28 in copper, TiN and AuAl₂, and in an earlier test by 38 in VN."}, "notes": ["The spectrum is that of independent particles, without local fields or spin–orbit coupling. The free electrons' damping isn't calculated, but taken as 0.1 eV. The transitions between bands are smeared by 0.1 eV, and their lifetimes, which would smooth peaks and dips, are left out.", "A reflectance is a flat surface's at normal incidence, and the colour is that of its mirror reflection in daylight. They and ε are means over polarisations. The film is free-standing and has that mean ε, and the sunlight is AM1.5G. The sphere is far smaller than the wavelength, and a value for a range is a mean over photon energy.", "These are the figures of the magnetic order that is given, and can change much with that order. The plasma energy and colour can be far off if the moments are false.", "The lowest plasmon is taken as the first energy at which ε₁ rises through zero with an ε₂ under 2, or under 5 if that zero is sharp. The strongest peak of energy loss can lie far higher. Over 8 eV ε₁ often grazes zero, so the plasmon can be many eV wide, and another zero could have counted. Its energy hasn't been tested against measurement.", "The remaining notes are on the crystal's structure and ground state.", "r²SCAN can give a metal moments that are too large, or that the real one lacks, and can choose the wrong order."], "caution": "The crystal's structure or ground state is in some doubt; see the notes after the results.", "values": {"unscreened_plasma_energy_of_free_electrons_eV": 2.28, "lowest_plasmon_eV": 20.35, "interband_onset_eV": null, "reflectance_percent": {"450 nm": 55, "550 nm": 57, "633 nm": 57, "650 nm": 57}, "permittivity_at_633_nm": {"ε1": 22, "ε2": 33}, "interband_ε2": {"0.5 eV": 16, "0.75 eV": 16, "1 eV": 12, "1.25 eV": 13, "1.5 eV": 23, "2 eV": 33, "3 eV": 26, "5 eV": 10}, "colour_CIELAB": {"L*": 80, "a*": 0, "b*": 1, "C*": 1}, "sunlight_absorbed_by_an_opaque_piece_percent": 46, "daylight_through_a_10_nm_film_percent": 12, "absorption_of_a_small_sphere_in_water_um2_per_um3": {"400 to 700 nm": 7.1, "700 to 1350 nm": 1.7}, "mean_interband_ε2_from_800_to_2500_nm": 15}, "structure": {"cell": {"a": 5.996}, "sites": [["V", "4a", 0, 0, 0], ["Ru", "4c", 0.25, 0.25, 0.25], ["Ir", "4d", 0.75, 0.75, 0.75], ["Al", "4b", 0.5, 0.5, 0.5]], "relaxed_in": "r²SCAN", "starting_structure": "a calculated one from the Alexandria database"}, "ground_state": {"method": "r²SCAN", "program": "dft", "energy_above_hull_meV_per_atom": 43, "magnetic_order": "ferromagnetic", "kind_of_order_is_decided_in_this_method": false}, "notes_on_the_results": {"notes": ["The mean ε₁ first rises through zero at 0.38 eV, but with an ε₂ of 23 that is too damped to count as a plasmon. The lowest zero that is sharp, or has little loss, is the plasmon at 20.35 eV.", "Up to 8 eV, the mean ε₂ of the transitions between bands has a local peak of 34 at 2.1 eV. It is already over 1 at 0.3 eV, the lowest energy that is looked at, so no onset is given. A clear window, in which it stays under 1 just above the plasmon, is looked for only where the plasmon lies under 5 eV.", "The absorption of a small sphere of it in water has no strong, clear peak between 0.5 and 5 eV, but rises to 52 μm² per μm³ by 5 eV. The sphere's plasmon needs ε₁ near −3.5 and a small ε₂.", "The remaining notes are on the crystal's structure and ground state.", "The magnetic order is undecided, since the lowest states are too close to rank with confidence."]}, "run_times": {"this_property": ["r²SCAN single point with independent-particle optics (4 atoms, 16×16×16 k-mesh, 59 bands, k·p interpolation between the k-points, spin-polarised): 83 s on 4 vCPUs (AMD EPYC)."]}}